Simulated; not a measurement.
{"formula": "C8H10N2O2", "space_group": "P2_1", "property": "refractive index and optical absorption", "method": {"name": "r²SCAN+rVV10 by independent particles, moved to HSE06's gap, without excitons, local fields, phonons or spin–orbit coupling", "program": "dft", "known_error": "In our tests on three crystals of molecules or rare-gas atoms the refractive index was 6 to 9% too high, partly because their relaxed cells are denser than the measured ones."}, "notes": ["Local fields, which are strong in a molecule or a molecular ion, would lower the index most along its bonds, and can halve the birefringence, though they hardly changed a carbonate's.", "The onsets rest on HSE06's gap, which is too narrow in such crystals, and leave out excitons, which lower a real edge and so take back much of that error, or reverse it. In our two tests, that gap lay 0.3 and 0.4 eV above the measured edge of absorption.", "Coordinates of k are in the reciprocal axes of the conventional cell.", "The remaining notes are on the crystal's structure and ground state.", "In a crystal of molecules, the gap in r²SCAN+rVV10 was typically 35 to 45% narrower than by G₀W₀ in our tests."], "structure": {"cell": {"a": 6.312, "b": 3.968, "c": 15.626, "beta": 98.78}, "sites": [["C", "2a", 0.0019, 0, 0.3537], ["C", "2a", 0.0677, 0.0495, 0.2734], ["C", "2a", 0.1304, 0.1199, 0.4279], ["C", "2a", 0.2271, 0.2375, 0.7993], ["C", "2a", 0.2561, 0.2261, 0.2673], ["C", "2a", 0.2976, 0.0597, 0.884], ["C", "2a", 0.3187, 0.2929, 0.4227], ["C", "2a", 0.38, 0.3464, 0.3419], ["H", "2a", 0.033, 0.2224, 0.9389], ["H", "2a", 0.081, 0.075, 0.4904], ["H", "2a", 0.145, 0.3672, 0.6404], ["H", "2a", 0.1931, 0.041, 0.7498], ["H", "2a", 0.3004, 0.6897, 0.0086], ["H", "2a", 0.3027, 0.2697, 0.2043], ["H", "2a", 0.3289, 0.0353, 0.0646], ["H", "2a", 0.3615, 0.3911, 0.7846], ["H", "2a", 0.4154, 0.3893, 0.4808], ["H", "2a", 0.4748, 0.9865, 0.6632], ["O", "2a", 0.0432, 0.4371, 0.8031], ["O", "2a", 0.463, 0.8866, 0.8917], ["N", "2a", 0.1753, 0.0905, 0.9458], ["N", "2a", 0.2205, 0.9009, 0.0228]], "relaxed_in": "r²SCAN+rVV10", "starting_structure": "a measured one from the Crystallography Open Database"}, "values": {"refractive_index_at_long_wavelengths": 1.72, "electronic_permittivity": 2.97, "refractive_index_at_589_nm": 1.76, "refractive_index_at_589_nm_by_polarisation": {"along b": 1.62, "nearly perpendicular to the bc plane": 1.79, "at 7° from c": 1.86}, "birefringence_at_long_wavelengths": 0.212, "birefringence_at_589_nm": 0.237, "abbe_number": 27, "onset_of_direct_absorption_at_1_per_μm_eV": 4.95, "onset_above_band_gap_eV": 0.0, "onset_of_direct_absorption_at_10_per_μm_eV": 5.06, "direct_absorption_at_589_nm_per_μm": 0, "efficiency_of_an_ideal_solar_cell_0.5_μm_thick_by_direct_absorption_percent": 0.0}, "ground_state": {"method": "r²SCAN+rVV10", "program": "dft", "energy_above_hull_meV_per_atom": 231, "magnetic_order": "none"}, "notes_on_the_results": {"notes": ["Every transition is moved up by 0.80 eV, which makes the least direct gap 4.95 eV, as in HSE06. That is also its band gap.", "The transition across r²SCAN+rVV10's least direct gap, at the zone-boundary point k = (0, 0, 0.5), is allowed: its Kane energy 2|p|²/m is 1.35 eV, as a mean over polarisations. That is summed over the 2 transitions within about 0.03 eV of the lowest.", "Some polarisation reaches 1 per μm at 4.95 eV, and at 5.06 eV all of them do, a spread of 0.11 eV. The first polarisation lies along a and the last at 19° from c, 80° apart.", "Up to 12 eV, the mean ε₂, smoothed by 0.1 eV, has peaks of 2.3 at 5.2 eV, 4.5 at 6.0 eV, 3.7 at 6.7 eV and 1.2 at 7.7 eV."]}, "run_times": {"this_property": ["HSE06 single point with band energies (44 atoms, 18 k-points, bands at 7 k-points): 18 s on 16 vCPUs (AMD EPYC).", "r²SCAN+rVV10 single point with independent-particle optics (44 atoms, 48 k-points, 24-point k-mesh for the optics, 164 bands, k·p interpolation between the k-points): 29 s on 16 vCPUs (AMD EPYC).", "r²SCAN+rVV10 single point with independent-particle optics (44 atoms, 48 k-points, 1 k-point for the optics, 64 empty bands): 24 s on 16 vCPUs (AMD EPYC).", "Together these used 19 vCPU-minutes."]}}